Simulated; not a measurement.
{"material": "Pm-3m ScAl₃(110) on Pnma CoB(210)", "family": "joints between two conductors", "design": {"substrate": "CoB", "film": "ScAl3", "fit": 1}, "method": "One abrupt interface between two stoichiometric slabs in vacuum, at 0 K, with the film strained to the substrate. Each crystal was relaxed beforehand in r²SCAN+rVV10 in VASP. The learned potential PET-MAD ranked its faces and endings, and with D3 chose the arrangement, and but for a ferromagnet set the film's thinning and inner displacements and each slab's far face, which DFT holds as they are. r²SCAN+rVV10 in our DFT code (PAW, 480 eV, dipole correction) relaxed up to 6 Å on each side of the interface, and the same atoms of each slab alone, for up to three pairs of endings. The values are those of the pair with the highest work of separation less what its two cuts cost in the potential.", "check_against_measurements": {"summary": "The works were compared with published values for 30 pairs. The 6 pairs of solid elements, whose values rest on estimated surface energies, were 0.27 J/m² off (root mean square), but the 24 of a metal on a carbide, nitride or boride, mostly measured as liquid drops and then raised by 28% (the median by which the solid metals' calculated surface energies exceed their liquids' measured surface tensions), were 1.3 J/m² too high on average, and their differences hardly beat predicting none (1.15 against 1.26 J/m²). The work functions of 41 faces, nearly all of elements, were 0.31 eV off, and 0.11 eV too low on average. Works between other compounds, and the distance, are unchecked. About a fifth of the library was added after this comparison: most of its magnets, ordered alloys and semimetals, every crystal of over 24 atoms, and those with Pr, Nd or a noble gas.", "properties": {"work of separation": {"bar": "missed, with an error in a change of 1.18 J/m², against a bar of 0.45 and 1.44 for predicting no change", "least_change_taken_as_resolved": "1.45 J/m²"}, "contact potential": {"bar": "missed, with an error in a change of 0.41 eV, against a bar of 0.30 and 0.82 for predicting no change", "least_change_taken_as_resolved": "0.45 eV"}}}, "known_limit": "Where a line on other endings gives only their values, their warnings weren't printed. Such an ending may have a field, charge in its bands, next to no gap or rearranged atoms, as about half of those in a test of junctions did.", "warnings": ["Nothing tests whether the two crystals would react, or whether this interface could be grown. Other faces, endings or oxygen contents can give very different values."], "substrate": {"formula": "CoB", "space_group": "Pnma", "lattice_lengths_A": [5.106, 3.041, 3.88], "face": "(210)", "cells_in_the_ending": 1, "outer_planes_before_relaxing": "Co₂B₂, Co₂B₂ at 0.6 Å, Co₂B₂ at 2.0 Å, Co₂B₂ at 2.6 Å", "bare_work_function_eV": 5.39}, "film": {"formula": "ScAl3", "space_group": "Pm-3m", "lattice_lengths_A": [4.079, 4.079, 4.079], "face": "(110)", "cells_in_the_ending": 1, "outer_planes_before_relaxing": "ScAl, Al₂ at 1.4 Å, ScAl at 2.9 Å", "bare_work_function_eV": 3.54}, "fit": "4 cells of ScAl₃(110) on 3 of CoB(210), with [001] along [1-20], in 92.4 Å² and 208 atoms; the film is strained by +0.9% and −2.7% in the plane and +0.9% along its normal", "values": {"work_of_separation_J_per_m2": 3.15, "shortest_distance_across_A": 2.29, "contact_potential_eV": -1.85}, "standard_errors": {}, "definitions": {"work_of_separation_J_per_m2": "The energy to part the interface into two relaxed slabs, with the film still strained.", "shortest_distance_across_A": "The shortest distance between an atom of the substrate and one of the film.", "contact_potential_eV": "The film's work function less the substrate's, on the bare faces that join."}, "search": ["the learned potential PET-MAD, with D3's dispersion, relaxed 32 placings of 2 pairs of endings, and has a work of separation of 3.28 J/m² for this one", "CoB ends, before relaxing and in one cell of its face, in Co₂B₂, Co₂B₂ at 0.6 Å, Co₂B₂ at 2.0 Å, Co₂B₂ at 2.6 Å", "ScAl₃ ends, before relaxing and in one cell of its face, in ScAl, Al₂ at 1.4 Å, ScAl at 2.9 Å"], "other_endings": ["in the same DFT with ScAl₃ ending in Al₂, ScAl at 1.4 Å, Al₂ at 2.9 Å, which ranks 0.21 J/m² behind: contact potential −1.25 eV and work of separation 2.94 J/m²"], "bonding": "shortest distance across 2.29 Å (Al–Co, the film's atom first); contacts within 1.17 times their covalent radii and 0.7 Å of both atoms' shortest: Al–Co 8.7 per nm² at 2.29–2.87 Å, Sc–Co 8.7 per nm² at 2.33–2.84 Å, Sc–B 7.6 per nm² at 2.50–2.92 Å", "structure": {"cell_A": [[0.0, 7.941, 0.0], [-11.64, 0.0, 0.0], [0.0, 0.0, 35.84]], "symbols": "B B Co Co Co Co B B B B Co Co Co Co B B B B Co Co Co Co B B B B Co Co Co Co B B B B Co Co Co Co B B B B Co Co Co Co B B B B Co Co Co Co B B B B Co Co Co Co B B B B Co Co Co Co B B B B Co Co Co Co B B B B Co Co Co Co B B B B Co Co Co Co B B B B Co Co Co Co B B B B Co Co Co Co B B B B Co Co Co Co B B B B Co Co Co Co B B B B Co Co Co Co B B B B Co Co Co Co B B Al Al Sc Al Al Al Sc Al Al Al Sc Al Al Al Sc Al Al Al Sc Al Al Al Sc Al Al Al Sc Al Al Al Sc Al Al Al Sc Al Al Al Sc Al Al Al Sc Al Al Al Sc Al Al Al Sc Al Al Al Sc Al Al Al Sc Al Al Al Sc Al", "substrate_atoms": 144, "positions_from_the_learned_potential_A": [[-6.35, 2.43, 6.75], [-7.24, 6.4, 6.75], [-7.24, 4.35, 6.97], [-6.34, 0.38, 6.97], [-4.38, 1.99, 7.29], [-5.32, 5.97, 7.29], [-5.32, 3.85, 7.23], [-4.38, 7.82, 7.23], [-6.29, 4.73, 8.64], [-7.29, 0.76, 8.64], [-7.27, 6.63, 8.81], [-6.31, 2.66, 8.81], [-4.38, 4.25, 9.23], [-5.32, 0.28, 9.23], [-5.33, 6.13, 9.33], [-4.37, 2.16, 9.33], [-6.3, 7.05, 10.6], [-7.28, 3.08, 10.6], [-7.27, 0.97, 10.74], [-6.31, 4.94, 10.74], [-4.37, 6.57, 11.15], [-5.33, 2.6, 11.15], [-5.33, 0.48, 11.31], [-4.37, 4.45, 11.31], [-6.31, 1.43, 12.54], [-7.27, 5.4, 12.54], [-7.27, 3.28, 12.7], [-6.31, 7.25, 12.7], [-4.37, 0.94, 13.1], [-5.33, 4.91, 13.1], [-5.33, 2.8, 13.26], [-4.37, 6.77, 13.26], [-6.3, 3.73, 14.49], [-7.28, 7.7, 14.52], [-7.27, 5.6, 14.6], [-6.3, 1.63, 14.64], [-4.37, 3.25, 15.06], [-5.36, 7.22, 15.07], [-5.36, 5.11, 15.18], [-4.35, 1.14, 15.18], [-6.32, 6.05, 16.51], [-7.25, 2.05, 16.58], [-7.25, 7.9, 16.71], [-6.31, 3.87, 16.59], [-4.43, 5.54, 16.92], [-5.27, 1.58, 16.94], [-5.27, 7.42, 17.19], [-4.39, 3.42, 17.24], [-2.47, 2.43, 6.75], [-3.36, 6.4, 6.75], [-3.36, 4.35, 6.97], [-2.46, 0.38, 6.97], [-0.5, 1.99, 7.29], [-1.44, 5.97, 7.29], [-1.44, 3.85, 7.23], [-0.5, 7.82, 7.23], [-2.41, 4.73, 8.64], [-3.41, 0.76, 8.64], [-3.39, 6.63, 8.81], [-2.43, 2.66, 8.81], [-0.5, 4.25, 9.23], [-1.44, 0.28, 9.23], [-1.45, 6.13, 9.33], [-0.49, 2.16, 9.33], [-2.42, 7.05, 10.6], [-3.4, 3.08, 10.6], [-3.39, 0.97, 10.74], [-2.43, 4.94, 10.74], [-0.49, 6.57, 11.15], [-1.45, 2.6, 11.15], [-1.45, 0.48, 11.31], [-0.49, 4.45, 11.31], [-2.43, 1.43, 12.54], [-3.39, 5.4, 12.54], [-3.39, 3.28, 12.7], [-2.43, 7.25, 12.7], [-0.49, 0.93, 13.12], [-1.45, 4.91, 13.12], [-1.45, 2.8, 13.26], [-0.48, 6.77, 13.27], [-2.42, 3.73, 14.49], [-3.4, 7.7, 14.48], [-3.4, 5.61, 14.64], [-2.43, 1.63, 14.63], [-0.48, 3.23, 15.07], [-1.44, 7.22, 15.08], [-1.47, 5.11, 15.21], [-0.45, 1.13, 15.23], [-2.44, 6.03, 16.53], [-3.38, 2.07, 16.51], [-3.39, 7.84, 16.54], [-2.44, 3.89, 16.57], [-0.54, 5.55, 16.99], [-1.44, 1.59, 16.94], [-1.48, 7.41, 17.28], [-0.54, 3.45, 17.14], [-10.23, 2.43, 6.75], [-11.12, 6.4, 6.75], [-11.12, 4.35, 6.97], [-10.22, 0.38, 6.97], [-8.26, 1.99, 7.29], [-9.2, 5.97, 7.29], [-9.2, 3.85, 7.23], [-8.26, 7.82, 7.23], [-10.17, 4.73, 8.64], [-11.17, 0.76, 8.64], [-11.15, 6.63, 8.81], [-10.19, 2.66, 8.81], [-8.26, 4.25, 9.23], [-9.2, 0.28, 9.23], [-9.21, 6.13, 9.33], [-8.25, 2.16, 9.33], [-10.18, 7.05, 10.6], [-11.16, 3.08, 10.6], [-11.15, 0.97, 10.74], [-10.19, 4.94, 10.74], [-8.25, 6.57, 11.15], [-9.21, 2.6, 11.15], [-9.21, 0.48, 11.31], [-8.25, 4.45, 11.31], [-10.19, 1.43, 12.54], [-11.15, 5.4, 12.54], [-11.15, 3.28, 12.7], [-10.19, 7.25, 12.7], [-8.24, 0.93, 13.12], [-9.22, 4.91, 13.12], [-9.22, 2.81, 13.26], [-8.25, 6.78, 13.26], [-10.19, 3.73, 14.52], [-11.16, 7.7, 14.53], [-11.15, 5.6, 14.66], [-10.2, 1.63, 14.59], [-8.25, 3.26, 15.06], [-9.22, 7.24, 15.09], [-9.24, 5.12, 15.22], [-8.2, 1.14, 15.2], [-10.2, 6.02, 16.59], [-11.15, 2.07, 16.57], [-11.14, 7.88, 16.71], [-10.21, 3.91, 16.65], [-8.21, 5.53, 16.89], [-9.21, 1.6, 16.82], [-9.18, 7.36, 17.13], [-8.27, 3.4, 17.16], [-7.62, 6.94, 29.08], [-4.56, 6.94, 29.09], [-6.09, 4.95, 27.65], [-9.0, 4.95, 27.83], [-4.61, 6.93, 26.25], [-7.57, 6.93, 26.25], [-9.0, 4.95, 24.78], [-6.09, 4.95, 24.77], [-7.54, 6.93, 23.31], [-4.63, 6.93, 23.29], [-6.09, 4.94, 21.81], [-8.99, 4.93, 21.92], [-4.58, 6.93, 20.44], [-7.6, 6.91, 20.49], [-9.06, 4.96, 19.04], [-6.1, 5.08, 18.71], [-1.8, 6.94, 29.08], [-10.38, 6.94, 29.09], [-0.27, 4.95, 27.65], [-3.18, 4.95, 27.83], [-10.43, 6.93, 26.25], [-1.75, 6.93, 26.25], [-3.18, 4.95, 24.78], [-0.27, 4.95, 24.77], [-1.75, 6.94, 23.31], [-10.45, 6.93, 23.32], [-0.29, 4.94, 21.9], [-3.19, 4.95, 21.86], [-10.45, 6.92, 20.5], [-1.76, 6.98, 20.48], [-3.0, 5.04, 18.88], [-0.19, 4.81, 19.11], [-7.62, 2.97, 29.08], [-4.56, 2.97, 29.09], [-6.09, 0.98, 27.65], [-9.0, 0.98, 27.83], [-4.61, 2.96, 26.25], [-7.57, 2.96, 26.25], [-9.0, 0.98, 24.78], [-6.09, 0.98, 24.77], [-7.54, 2.96, 23.3], [-4.62, 2.97, 23.29], [-6.08, 0.99, 21.83], [-8.99, 0.97, 21.92], [-4.6, 3.02, 20.34], [-7.56, 2.96, 20.43], [-9.02, 0.96, 19.07], [-6.18, 0.8, 18.94], [-1.8, 2.97, 29.08], [-10.38, 2.97, 29.09], [-0.27, 0.98, 27.65], [-3.18, 0.98, 27.83], [-10.43, 2.96, 26.25], [-1.75, 2.96, 26.25], [-3.18, 0.98, 24.78], [-0.27, 0.98, 24.77], [-1.75, 2.96, 23.3], [-10.45, 2.96, 23.33], [-0.27, 0.97, 21.87], [-3.19, 1.0, 21.85], [-10.42, 2.94, 20.52], [-1.77, 2.94, 20.45], [-3.25, 0.99, 18.84], [-0.29, 0.89, 18.9]], "relaxed_positions_A": [[-6.35, 2.43, 6.75], [-7.24, 6.4, 6.75], [-7.24, 4.35, 6.97], [-6.34, 0.38, 6.97], [-4.38, 1.99, 7.29], [-5.32, 5.97, 7.29], [-5.32, 3.85, 7.23], [-4.38, 7.82, 7.23], [-6.29, 4.73, 8.64], [-7.29, 0.76, 8.64], [-7.27, 6.63, 8.81], [-6.31, 2.66, 8.81], [-4.38, 4.25, 9.23], [-5.32, 0.28, 9.23], [-5.33, 6.13, 9.33], [-4.37, 2.16, 9.33], [-6.3, 7.05, 10.6], [-7.28, 3.08, 10.6], [-7.27, 0.97, 10.74], [-6.31, 4.94, 10.74], [-4.37, 6.57, 11.15], [-5.33, 2.6, 11.15], [-5.33, 0.48, 11.31], [-4.37, 4.45, 11.31], [-6.31, 1.43, 12.54], [-7.27, 5.4, 12.54], [-7.27, 3.28, 12.7], [-6.31, 7.25, 12.7], [-4.38, 0.96, 13.1], [-5.32, 4.92, 13.1], [-5.33, 2.81, 13.26], [-4.37, 6.78, 13.26], [-6.31, 3.75, 14.49], [-7.27, 7.73, 14.51], [-7.26, 5.61, 14.63], [-6.31, 1.64, 14.65], [-4.39, 3.27, 15.06], [-5.34, 7.25, 15.06], [-5.36, 5.14, 15.2], [-4.35, 1.16, 15.2], [-6.32, 6.11, 16.53], [-7.25, 2.09, 16.59], [-7.27, 7.93, 16.75], [-6.31, 3.93, 16.62], [-4.43, 5.62, 16.95], [-5.27, 1.64, 16.95], [-5.27, 7.48, 17.17], [-4.38, 3.47, 17.21], [-2.47, 2.43, 6.75], [-3.36, 6.4, 6.75], [-3.36, 4.35, 6.97], [-2.46, 0.38, 6.97], [-0.5, 1.99, 7.29], [-1.44, 5.97, 7.29], [-1.44, 3.85, 7.23], [-0.5, 7.82, 7.23], [-2.41, 4.73, 8.64], [-3.41, 0.76, 8.64], [-3.39, 6.63, 8.81], [-2.43, 2.66, 8.81], [-0.5, 4.25, 9.23], [-1.44, 0.28, 9.23], [-1.45, 6.13, 9.33], [-0.49, 2.16, 9.33], [-2.42, 7.05, 10.6], [-3.4, 3.08, 10.6], [-3.39, 0.97, 10.74], [-2.43, 4.94, 10.74], [-0.49, 6.57, 11.15], [-1.45, 2.6, 11.15], [-1.45, 0.48, 11.31], [-0.49, 4.45, 11.31], [-2.43, 1.43, 12.54], [-3.39, 5.4, 12.54], [-3.39, 3.28, 12.7], [-2.43, 7.25, 12.7], [-0.5, 0.94, 13.11], [-1.44, 4.93, 13.11], [-1.45, 2.81, 13.26], [-0.48, 6.78, 13.28], [-2.43, 3.76, 14.49], [-3.38, 7.73, 14.48], [-3.38, 5.62, 14.65], [-2.43, 1.64, 14.65], [-0.49, 3.26, 15.07], [-1.42, 7.24, 15.09], [-1.46, 5.14, 15.23], [-0.46, 1.15, 15.25], [-2.43, 6.07, 16.54], [-3.38, 2.1, 16.52], [-3.38, 7.88, 16.56], [-2.45, 3.92, 16.59], [-0.54, 5.59, 17.0], [-1.43, 1.66, 16.98], [-1.48, 7.45, 17.26], [-0.53, 3.49, 17.13], [-10.23, 2.43, 6.75], [-11.12, 6.4, 6.75], [-11.12, 4.35, 6.97], [-10.22, 0.38, 6.97], [-8.26, 1.99, 7.29], [-9.2, 5.97, 7.29], [-9.2, 3.85, 7.23], [-8.26, 7.82, 7.23], [-10.17, 4.73, 8.64], [-11.17, 0.76, 8.64], [-11.15, 6.63, 8.81], [-10.19, 2.66, 8.81], [-8.26, 4.25, 9.23], [-9.2, 0.28, 9.23], [-9.21, 6.13, 9.33], [-8.25, 2.16, 9.33], [-10.18, 7.05, 10.6], [-11.16, 3.08, 10.6], [-11.15, 0.97, 10.74], [-10.19, 4.94, 10.74], [-8.25, 6.57, 11.15], [-9.21, 2.6, 11.15], [-9.21, 0.48, 11.31], [-8.25, 4.45, 11.31], [-10.19, 1.43, 12.54], [-11.15, 5.4, 12.54], [-11.15, 3.28, 12.7], [-10.19, 7.25, 12.7], [-8.25, 0.95, 13.1], [-9.21, 4.93, 13.1], [-9.21, 2.81, 13.26], [-8.25, 6.78, 13.26], [-10.2, 3.76, 14.51], [-11.15, 7.72, 14.52], [-11.14, 5.61, 14.67], [-10.21, 1.63, 14.62], [-8.27, 3.28, 15.05], [-9.19, 7.26, 15.08], [-9.23, 5.13, 15.24], [-8.21, 1.16, 15.22], [-10.2, 6.05, 16.59], [-11.15, 2.11, 16.58], [-11.15, 7.92, 16.73], [-10.19, 3.95, 16.68], [-8.21, 5.61, 16.92], [-9.2, 1.65, 16.85], [-9.19, 7.41, 17.12], [-8.26, 3.45, 17.16], [-7.64, 6.95, 29.14], [-4.57, 6.95, 29.14], [-6.11, 4.96, 27.7], [-9.02, 4.96, 27.88], [-4.63, 6.95, 26.3], [-7.58, 6.95, 26.3], [-9.02, 4.96, 24.83], [-6.1, 4.96, 24.82], [-7.56, 6.94, 23.34], [-4.64, 6.95, 23.32], [-6.1, 4.95, 21.84], [-9.0, 4.95, 21.96], [-4.61, 6.94, 20.46], [-7.6, 6.92, 20.5], [-9.08, 4.94, 19.05], [-6.09, 5.01, 18.76], [-1.82, 6.95, 29.14], [-10.39, 6.95, 29.14], [-0.29, 4.96, 27.7], [-3.2, 4.96, 27.88], [-10.45, 6.95, 26.3], [-1.76, 6.95, 26.3], [-3.2, 4.96, 24.83], [-0.28, 4.96, 24.82], [-1.77, 6.95, 23.34], [-10.45, 6.94, 23.35], [-0.3, 4.95, 21.91], [-3.2, 4.95, 21.9], [-10.47, 6.94, 20.52], [-1.76, 6.99, 20.48], [-3.03, 5.03, 18.9], [-0.22, 4.81, 19.13], [-7.64, 2.98, 29.14], [-4.57, 2.98, 29.14], [-6.11, 0.99, 27.7], [-9.02, 0.99, 27.88], [-4.63, 2.97, 26.3], [-7.58, 2.97, 26.3], [-9.02, 0.99, 24.83], [-6.1, 0.99, 24.82], [-7.55, 2.97, 23.34], [-4.63, 2.98, 23.32], [-6.1, 1.0, 21.86], [-9.01, 0.99, 21.96], [-4.62, 3.01, 20.38], [-7.56, 2.98, 20.45], [-9.02, 1.0, 19.08], [-6.18, 0.87, 18.97], [-1.82, 2.98, 29.14], [-10.39, 2.98, 29.14], [-0.29, 0.99, 27.7], [-3.2, 0.99, 27.88], [-10.45, 2.97, 26.3], [-1.76, 2.97, 26.3], [-3.2, 0.99, 24.83], [-0.28, 0.99, 24.82], [-1.77, 2.97, 23.34], [-10.47, 2.97, 23.36], [-0.28, 0.98, 21.91], [-3.2, 1.0, 21.89], [-10.44, 2.94, 20.56], [-1.78, 2.94, 20.49], [-3.26, 1.0, 18.85], [-0.29, 0.9, 18.93]], "largest_force_eV_per_A": 0.018}, "run_times": ["structure search with the learned potential PET-MAD and D3 (208 atoms): 321 s on 16 vCPUs (AMD EPYC).", "r²SCAN+rVV10 relaxation of a slab in our DFT code, 5 runs (64 to 208 atoms): 21 to 288 s each on 16 vCPUs (AMD EPYC).", "r²SCAN+rVV10 single point of a slab in our DFT code, 5 runs (64 to 208 atoms): 19 to 447 s each on 16 vCPUs (AMD EPYC)."]}